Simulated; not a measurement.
{"formula": "TiPd3", "space_group": "Pm-3m", "property": "core-level shift in X-ray photoemission", "of": {"line": "Pd 3d", "reference": "palladium, in space group 225"}, "method": {"name": "r²SCAN without spin–orbit coupling, with a core electron lifted to the Fermi level on one atom in a supercell of 32 atoms, and the valence electrons relaxed (ΔSCF). Our own script subtracts the reference crystal's result", "program": "VASP 6.6.1", "known_error": "In our tests on 43 lines of metals it missed the measured shifts by 0.3 eV on average, and Pd's and Pt's in intermetallics were about 0.6 too high."}, "notes": ["A positive shift is a higher binding energy than the reference's. The initial-state part is from the level's depth in the ground state, and the screening part is positive where the hole is screened less well than in the reference. Satellites, vibrations and surfaces are left out.", "The level's depth is from the crystal's own cell, and the screening part from two runs of the supercell with the same settings, with the hole and without. There the hole's atom is a species of its own, and the others may have softer PAW files.", "The reference was calculated at its measured structure.", "The remaining notes are on the crystal's structure and ground state.", "A real form can lie above another if it is made at high pressure or temperature. DFT can also misrank two forms, as r²SCAN puts rutile above anatase, and hcp Co above bcc."], "caution": "The crystal's structure or ground state is in some doubt; see the notes after the results.", "values": {"binding_energy_from_the_fermi_level_eV": 336.77, "binding_energy_shift_eV": 1.69, "initial_state_part_eV": 1.16, "screening_part_eV": 0.52, "counted_from": "the Fermi level", "reference_counted_from": "the Fermi level"}, "structure": {"cell": {"a": 3.893}, "sites": [["Ti", "1a", 0, 0, 0], ["Pd", "3c", 0, 0.5, 0.5]], "relaxed_in": "r²SCAN", "starting_structure": "a calculated one from the Materials Project"}, "ground_state": {"method": "r²SCAN", "program": "our DFT code", "energy_above_hull_meV_per_atom": 9, "magnetic_order": "none"}, "notes_on_the_results": {"notes": ["The remaining notes are on the crystal's structure and ground state.", "The crystal lies 9 meV per atom above another structure of this formula, one from the Materials Project in space group P6_3/mmc."]}, "run_times": {"this_property": ["VASP, r²SCAN ground state with its core levels, 2 runs: 15 s (1 atom, 24×24×24 k-mesh) and 35 s (4 atoms, 3,456 k-points) on 16 vCPUs (AMD EPYC).", "VASP, r²SCAN ΔSCF core-level binding energy from a ground state and a core-hole run, 2 runs: 4.9 min (27 atoms, 4×4×4 k-mesh) and 5.0 min (32 atoms, 54 k-points) on 16 vCPUs.", "Together these used 2.9 vCPU-hours.", "Its runs, timed or not, include those on its reference."]}}